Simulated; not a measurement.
{"formula": "BaSrSb", "space_group": "F-43m", "property": "Bader charges", "method": {"name": "r²SCAN+rVV10, with Bader's analysis of the density", "program": "our DFT code", "known_error": "In our tests on over 100 crystals, our DFT code's and VASP's mean charges of an element differed by 0.01 e in the median, and by about 0.3 e at most, in perchlorates, where our DFT code's match a calculation with all the electrons."}, "notes": ["A Bader charge is not an oxidation state: in a salt it's usually smaller, and in an alloy it also counts how the atoms share the space.", "Our own script averages the atoms' charges, and gives any maximum of the density on a bond between two like atoms of a non-metal or metalloid to those atoms.", "Electrons between the atoms, as in an electride, count as an atom's unless the density has a maximum there.", "The values leave out spin–orbit coupling."], "caution": "The crystal's structure or ground state is in some doubt; see the notes after the results.", "values": {"mean_charges_e": {"Ba": 1.09, "Sr": 1.28, "Sb": -2.37}, "mean_basin_volumes_Å3": {"Ba": 34.5, "Sr": 26.3, "Sb": 67.5}}, "structure": {"cell": {"a": 8.006}, "sites": [["Ba", "4a", 0, 0, 0], ["Sr", "4b", 0.5, 0.5, 0.5], ["Sb", "4c", 0.25, 0.25, 0.25]], "relaxed_in": "r²SCAN+rVV10", "starting_structure": "a calculated one from the Open Quantum Materials Database"}, "ground_state": {"method": "r²SCAN+rVV10", "program": "our DFT code", "energy_above_hull_meV_per_atom": 98, "magnetic_order": "none"}, "notes_on_the_results": {"notes": ["The remaining notes are on the crystal's structure and ground state.", "The crystal lies 98 meV per atom above another structure of this formula, one from our own calculations in space group I4/mmm."]}, "run_times": {"this_property": ["Our DFT code, r²SCAN+rVV10 single point with Bader charges (3 atoms, 12×12×12 k-mesh): 23 s on 4 vCPUs (Intel Xeon)."]}}